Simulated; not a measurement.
{"material": "YCu₂ on α-Ga₂O₃(0001)", "family": "contacts to zinc oxide and gallium oxide", "design": {"semiconductor": "alpha-Ga2O3", "face": "(0001)", "contact": "YCu2"}, "name": "YCu₂ on α-Ga₂O₃(0001)", "semiconductor": "alpha-Ga2O3", "semiconductor_face": "(0001)", "contact": "YCu2", "contact_structure": "relaxed from COD 2310298", "contact_space_group": "Imma", "spin": "none, so any magnetic order is left out", "terminating_element": null, "segregated_element": null, "method": "Periodic cells of alternating semiconductor and contact, each with two interfaces and its own orientation of the contact, which takes the strain. The learned potential PET-MAD chose each cell's endings and arrangement. Our DFT code then relaxed all but the semiconductor's middle in r²SCAN (PAW, 480 eV). A barrier joins r²SCAN's Fermi level to the bulk's HSE06 band edges through the electrostatic potential in that middle, with spin–orbit coupling in the valence edge. It and the interface energy are means of the cell's two interfaces. The interface energy is against the bulk semiconductor and the strained contact, whose strain energy is the learned potential's, at the chemical potentials given, which are in the middle of any range that is left free, and against the pure element for any added atoms. That with no reservoir has each cell at the potentials that favour it least, of those that the two crystals allow. A relaxation has settled once its forces are under 0.12 eV/Å and the next step promises under 0.03 eV, or once they are under 0.35 eV/Å and two steps have gained under 0.03 eV.", "check_against_measurements": {"summary": "This method failed its comparison with measurements on such contacts. Against published electron barriers of 28 contacts on ZnO and β-Ga₂O₃, it was 0.57 eV off (root mean square), and 0.28 eV too low on average. The difference between two contacts was 0.75 eV off, which is worse than the 0.25 eV of predicting none, as it makes barriers vary with the metal far more than measured ones do. Compounds and interface energies are unchecked. That comparison came before the search was made to favour stoichiometric faces, and a rerun of most of its cases was still worse than predicting none. The calculated gaps of ZnO and β-Ga₂O₃ are only 2.50 and 4.19 eV, against a measured 3.35 (as quoted in Allen's thesis, University of Canterbury, 2008) and 4.88 (as quoted by Mock et al., Physical Review B 96, 245205, 2017), so hole barriers are probably too low. So these values are this method's, and aren't known to be a real contact's.", "properties": {}}, "notes": ["every interface is clean and at 0 K; the search lets the outer 3 to 4 Å of each crystal mix, which for a reactive metal can take up most or all of the contact, as that may be only 11 Å thick", "the search is short and can miss the lowest arrangement, and the barriers have no image lowering or band bending", "the k-mesh is shifted to leave out the zone's centre, so states at a band's very edge aren't sampled; a negative barrier means that the Fermi level lies in the band, and its size is rough", "VASP supplied the band edges' small steps from the k-mesh to the true extrema, and the spin–orbit shift", "in choosing the cells, any more or less O than a stoichiometric face has was priced at whichever end of the semiconductor's range of chemical potentials favours it least"], "caution": "Some of these results are doubtful; see the notes after them.", "electron_barrier_eV": 0.32, "hole_barrier_eV": 4.31, "hse06_band_gap_eV": 4.62, "interface_energy_J_per_m2": -3.97, "interface_energy_with_no_reservoir_J_per_m2": -1.33, "values_are": "means over the cells", "cells_without_a_result": 0, "barrier_standard_error_eV": 0.84, "barrier_standard_error_is": "from the difference between a cell's two interfaces", "chemical_potentials_against_the_elements_eV": {"Ga": -2.59, "O": -1.72, "Y": -0.39, "Cu": -0.19}, "cells": [{"contact_face": "(010)", "contact_strains_percent": [3.3, 1.1], "area_angstrom2": 64.5, "formula": "Cu32Ga60O101Y22", "electron_barrier_eV": 0.32, "hole_barrier_eV": 4.31, "interface_energy_J_per_m2": -3.97, "rough_electron_barriers_at_the_semiconductors_upper_and_lower_faces_from_the_field_in_its_middle_eV": [-0.52, 1.16], "k_mesh": [4, 4, 1], "largest_force_eV_per_angstrom": 0.068, "relaxation_settled": true, "thickest_mixed_layer_angstrom": 2.0, "contact_atoms": 54, "contact_atoms_over_3.6_angstrom_from_the_semiconductors": 33, "structure_from_the_learned_potential": {"lattice_angstrom": [[0.0, 8.633, 0.0], [-7.476, -4.317, 0.0], [2.938, 1.145, 40.045]], "species": ["Cu", "Cu", "Cu", "Cu", "Cu", "Cu", "Cu", "Cu", "O", "Y", "Y", "Y", "Y", "Y", "O", "O", "O", "O", "O", "O", "O", "O", "O", "Ga", "Ga", "Ga", "Ga", "Ga", "Ga", "O", "O", "O", "O", "O", "O", "O", "O", "O", "Ga", "Ga", "Ga", "Ga", "Ga", "Ga", "O", "O", "O", "O", "O", "O", "O", "O", "O", "Ga", "Ga", "Ga", "Ga", "Ga", "Ga", "O", "O", "O", "O", "O", "O", "O", "O", "O", "Ga", "Ga", "Ga", "Ga", "Ga", "Ga", "O", "O", "O", "O", "O", "O", "O", "O", "O", "Ga", "Ga", "Ga", "Ga", "Ga", "Ga", "O", "O", "O", "O", "O", "O", "O", "O", "O", "Ga", "Ga", "Ga", "Ga", "Ga", "Ga", "O", "O", "O", "O", "O", "O", "O", "O", "O", "Ga", "Ga", "Ga", "Ga", "Ga", "Ga", "O", "O", "O", "O", "O", "O", "O", "O", "O", "Ga", "Ga", "Ga", "Ga", "Ga", "Ga", "O", "O", "O", "O", "O", "O", "O", "O", "O", "Ga", "Ga", "Ga", "Ga", "Ga", "Ga", "O", "O", "O", "O", "O", "O", "O", "O", "O", "Ga", "Ga", "Ga", "Ga", "Ga", "Ga", "O", "Y", "O", "O", "O", "O", "O", "O", "O", "O", "Y", "O", "Y", "Y", "Y", "Cu", "Cu", "Cu", "Cu", "Cu", "Cu", "Cu", "Cu", "Y", "Y", "Y", "Y", "Cu", "Cu", "Cu", "Cu", "Cu", "Cu", "Cu", "Cu", "Y", "Y", "Y", "Y", "Cu", "Cu", "Cu", "Cu", "Cu", "Cu", "Cu", "Cu", "Y", "Y", "Y", "Y"], "cartesian_positions_angstrom": [[-4.173, 0.652, -15.288], [-0.404, 2.804, -15.71], [-5.402, -1.481, -15.272], [-5.354, 2.895, -14.694], [-4.148, 5.108, -14.811], [-0.344, 7.061, -14.649], [-1.634, 4.894, -14.783], [-1.561, 0.842, -14.665], [-3.253, 0.557, -13.601], [-2.648, -1.414, -12.899], [-7.433, -1.421, -12.946], [-5.108, 0.756, -12.324], [-6.906, 4.102, -12.182], [-3.032, 3.872, -12.238], [-4.251, -1.236, -11.486], [-4.787, 4.4, -11.331], [-1.927, 5.73, -11.356], [-1.589, -0.235, -11.288], [-6.419, 2.361, -11.254], [-1.474, 2.683, -11.412], [-3.894, 1.986, -11.194], [-6.691, -2.62, -11.285], [-6.9, -0.095, -11.376], [-2.344, 1.309, -10.386], [-0.229, 5.634, -10.402], [-4.986, -2.633, -10.396], [-2.448, 7.187, -9.838], [-5.001, 2.86, -9.746], [-0.017, 2.864, -9.878], [-3.248, 0.105, -9.082], [-3.495, 5.787, -9.081], [-0.748, 7.018, -9.031], [-0.962, 1.43, -9.012], [-0.798, 4.39, -9.033], [-5.796, 4.42, -8.961], [-5.778, -1.537, -9.002], [-5.934, 1.388, -8.942], [-3.241, 2.799, -8.928], [-4.955, -0.008, -8.125], [-0.016, 8.607, -8.117], [-2.518, 4.348, -8.121], [-2.494, 1.492, -7.539], [-7.431, 1.419, -7.547], [-5.031, -2.898, -7.551], [-1.533, 0.001, -6.788], [-1.729, 5.637, -6.79], [-4.224, -1.326, -6.784], [-6.746, -3.004, -6.735], [-6.727, 2.998, -6.731], [-4.215, 1.304, -6.735], [-4.014, 4.336, -6.74], [-6.493, -0.022, -6.73], [-1.722, 3.026, -6.724], [-0.0, 2.878, -5.882], [-2.495, -1.44, -5.911], [-4.982, 2.879, -5.893], [-4.987, 0.0, -5.292], [-7.476, -4.318, -5.289], [-2.489, 4.316, -5.29], [-3.245, -0.13, -4.508], [-0.763, 1.564, -4.496], [-3.471, 2.876, -4.5], [-5.737, 4.189, -4.498], [-3.25, 5.888, -4.51], [-5.959, -1.445, -4.497], [-0.755, 4.194, -4.492], [-5.744, 1.57, -4.498], [-0.983, 7.189, -4.51], [-2.492, 1.439, -3.657], [-4.984, -2.878, -3.657], [0.0, 5.755, -3.657], [0.0, 2.878, -3.064], [-2.492, -1.439, -3.064], [-4.984, 2.878, -3.064], [-6.72, 0.128, -2.24], [-1.736, 2.75, -2.24], [-6.498, -2.878, -2.24], [-1.736, 0.128, -2.24], [-4.228, -1.567, -2.24], [-1.513, 5.755, -2.24], [-4.228, 4.445, -2.24], [-6.72, 2.75, -2.24], [-4.005, 1.439, -2.24], [-4.984, 0.0, -1.417], [-7.476, -4.316, -1.417], [-2.492, 4.316, -1.417], [-2.492, 1.439, -0.823], [-4.984, 5.755, -0.823], [-7.476, 1.439, -0.823], [-0.757, 1.311, 0.0], [-5.741, -1.311, 0.0], [-0.979, 4.316, 0.0], [-3.249, 5.627, 0.0], [-0.757, 7.322, 0.0], [-3.471, 0.0, 0.0], [-5.741, 1.311, 0.0], [-3.249, 3.006, 0.0], [-5.963, 4.316, 0.0], [0.0, 2.878, 0.823], [-2.492, -1.439, 0.823], [-4.984, 2.878, 0.823], [-4.984, 0.0, 1.417], [-7.476, -4.316, 1.417], [-2.492, 4.316, 1.417], [-4.228, 1.567, 2.24], [-6.72, -0.128, 2.24], [-4.005, -1.439, 2.24], [-6.72, -2.75, 2.24], [-1.736, -0.128, 2.24], [-6.498, 2.878, 2.24], [-1.736, 5.884, 2.24], [-4.228, 4.188, 2.24], [-1.513, 2.878, 2.24], [-2.492, 1.439, 3.064], [-4.984, -2.878, 3.064], [0.0, 5.755, 3.064], [0.0, 2.878, 3.657], [-2.492, -1.439, 3.657], [-4.984, 2.878, 3.657], [-5.76, -1.586, 4.508], [-3.217, 0.132, 4.512], [-5.963, 1.451, 4.52], [-0.758, 7.081, 4.545], [-5.757, 4.432, 4.541], [-0.958, 1.434, 4.568], [-3.231, 2.736, 4.492], [-0.76, 4.439, 4.507], [-3.48, 5.768, 4.484], [-4.972, -0.012, 5.208], [-7.472, -4.321, 5.359], [-2.511, 4.326, 5.254], [-2.462, 1.43, 5.903], [-4.996, -2.886, 5.902], [-0.007, 5.766, 5.892], [-4.012, 4.282, 6.652], [-4.222, -1.29, 6.666], [-6.524, 0.004, 6.726], [-4.205, 1.359, 6.735], [-1.7, 5.642, 6.745], [-1.704, 2.947, 6.826], [-6.712, -3.011, 6.889], [-6.734, 2.984, 6.881], [-1.526, -0.017, 6.925], [-4.956, 2.914, 7.569], [-7.443, -1.399, 7.635], [-2.554, 7.143, 7.657], [-4.985, 0.009, 7.932], [-2.435, 4.327, 8.058], [-0.005, -0.038, 8.243], [-3.322, 5.78, 8.746], [-5.88, -1.341, 9.017], [-5.622, 1.446, 9.063], [-3.5, 3.012, 8.981], [-0.795, 4.13, 9.068], [-3.364, -0.136, 9.003], [-5.736, 4.199, 9.127], [-0.81, 1.491, 9.265], [-0.982, 7.117, 9.288], [-4.91, -2.816, 9.716], [-2.641, 1.462, 9.49], [-7.322, 1.353, 9.818], [-0.202, 2.713, 10.652], [-4.883, 3.05, 10.568], [-1.877, 7.154, 10.994], [-3.69, -1.927, 10.982], [-4.909, -0.157, 10.976], [-6.59, 2.574, 11.257], [-3.677, 1.644, 11.094], [-7.02, 0.09, 11.25], [-6.195, -2.568, 11.316], [-1.446, 0.046, 11.895], [-1.315, 2.75, 12.169], [-4.543, 4.155, 12.05], [-1.701, 5.923, 12.404], [-6.801, 4.276, 12.563], [-4.224, -0.362, 13.057], [-3.802, 5.979, 13.058], [-2.744, 1.392, 13.089], [-0.498, 4.421, 13.242], [-5.013, -0.242, 14.859], [-4.94, 4.011, 15.057], [-6.329, -2.457, 15.038], [-6.319, 1.948, 15.067], [-2.522, 4.042, 15.583], [-1.256, 1.936, 15.624], [-1.313, 6.184, 15.664], [-2.397, -0.26, 15.705], [-4.071, 6.241, 16.82], [-4.042, 1.833, 16.805], [-7.198, 4.054, 16.781], [-7.168, -0.237, 16.835], [-2.532, 4.048, 18.213], [-2.534, -0.269, 18.235], [-1.25, 6.215, 18.235], [-1.237, 1.895, 18.173], [-5.022, -0.256, 18.922], [-4.968, 4.046, 18.83], [-6.242, -2.441, 18.834], [-6.257, 1.917, 18.868], [-0.319, 8.416, 20.186], [-0.27, 4.004, 20.171], [-3.512, 6.289, 20.218], [-3.459, 1.822, 20.179], [-6.244, 1.876, 21.543], [-6.23, -2.429, 21.66], [-4.997, 4.035, 21.471], [-5.026, -0.262, 21.786], [-1.236, 1.851, 22.259], [-1.24, 6.22, 22.048], [-2.56, -0.314, 22.272], [-2.523, 4.04, 21.885], [-3.775, 5.885, 23.697], [-3.82, 2.058, 23.571], [-7.164, 3.936, 23.502], [-7.562, -0.179, 23.601]]}, "structure_relaxed_in_r2scan": {"lattice_angstrom": [[0.0, 8.633, 0.0], [-7.476, -4.317, 0.0], [2.947, 1.209, 40.021]], "species": ["Cu", "Cu", "Cu", "Cu", "Cu", "Cu", "Cu", "Cu", "O", "Y", "Y", "Y", "Y", "Y", "O", "O", "O", "O", "O", "O", "O", "O", "O", "Ga", "Ga", "Ga", "Ga", "Ga", "Ga", "O", "O", "O", "O", "O", "O", "O", "O", "O", "Ga", "Ga", "Ga", "Ga", "Ga", "Ga", "O", "O", "O", "O", "O", "O", "O", "O", "O", "Ga", "Ga", "Ga", "Ga", "Ga", "Ga", "O", "O", "O", "O", "O", "O", "O", "O", "O", "Ga", "Ga", "Ga", "Ga", "Ga", "Ga", "O", "O", "O", "O", "O", "O", "O", "O", "O", "Ga", "Ga", "Ga", "Ga", "Ga", "Ga", "O", "O", "O", "O", "O", "O", "O", "O", "O", "Ga", "Ga", "Ga", "Ga", "Ga", "Ga", "O", "O", "O", "O", "O", "O", "O", "O", "O", "Ga", "Ga", "Ga", "Ga", "Ga", "Ga", "O", "O", "O", "O", "O", "O", "O", "O", "O", "Ga", "Ga", "Ga", "Ga", "Ga", "Ga", "O", "O", "O", "O", "O", "O", "O", "O", "O", "Ga", "Ga", "Ga", "Ga", "Ga", "Ga", "O", "O", "O", "O", "O", "O", "O", "O", "O", "Ga", "Ga", "Ga", "Ga", "Ga", "Ga", "O", "Y", "O", "O", "O", "O", "O", "O", "O", "O", "Y", "O", "Y", "Y", "Y", "Cu", "Cu", "Cu", "Cu", "Cu", "Cu", "Cu", "Cu", "Y", "Y", "Y", "Y", "Cu", "Cu", "Cu", "Cu", "Cu", "Cu", "Cu", "Cu", "Y", "Y", "Y", "Y", "Cu", "Cu", "Cu", "Cu", "Cu", "Cu", "Cu", "Cu", "Y", "Y", "Y", "Y"], "cartesian_positions_angstrom": [[-4.198, 0.569, -15.184], [-0.402, 2.758, -15.768], [-5.386, -1.557, -15.192], [-5.356, 2.814, -14.673], [-4.18, 5.02, -14.777], [-0.357, 6.996, -14.646], [-1.654, 4.857, -14.773], [-1.526, 0.799, -14.605], [-3.221, 0.56, -13.499], [-2.63, -1.433, -12.929], [-7.433, -1.388, -13.015], [-5.075, 0.744, -12.27], [-6.859, 4.106, -12.227], [-3.025, 3.848, -12.219], [-4.112, -1.234, -11.299], [-4.745, 4.368, -11.222], [-1.928, 5.727, -11.299], [-1.544, -0.245, -11.264], [-6.404, 2.388, -11.198], [-1.45, 2.71, -11.357], [-3.869, 1.962, -11.123], [-6.654, -2.61, -11.319], [-6.874, -0.101, -11.337], [-2.292, 1.277, -10.41], [-0.235, 5.653, -10.408], [-4.992, -2.638, -10.372], [-2.497, 7.186, -9.909], [-4.994, 2.881, -9.744], [-0.014, 2.885, -9.923], [-3.213, 0.125, -9.014], [-3.508, 5.799, -9.006], [-0.783, 7.018, -8.999], [-0.953, 1.452, -8.997], [-0.78, 4.406, -9.002], [-5.81, 4.424, -8.904], [-5.79, -1.534, -8.977], [-5.914, 1.408, -8.891], [-3.26, 2.834, -8.863], [-4.943, -0.009, -8.135], [-0.046, 8.601, -8.134], [-2.51, 4.375, -8.124], [-2.504, 1.503, -7.569], [-7.431, 1.421, -7.569], [-5.037, -2.901, -7.554], [-1.53, 0.017, -6.752], [-1.725, 5.633, -6.748], [-4.237, -1.32, -6.746], [-6.744, -3.001, -6.698], [-6.741, 2.995, -6.695], [-4.208, 1.305, -6.692], [-4.02, 4.352, -6.684], [-6.498, -0.009, -6.697], [-1.728, 3.023, -6.691], [-0.004, 2.882, -5.891], [-2.495, -1.434, -5.922], [-4.987, 2.88, -5.903], [-4.988, 0.003, -5.306], [-7.478, -4.313, -5.305], [-2.494, 4.317, -5.301], [-3.249, -0.133, -4.479], [-0.758, 1.564, -4.464], [-3.473, 2.882, -4.466], [-5.746, 4.187, -4.466], [-3.245, 5.89, -4.478], [-5.96, -1.436, -4.466], [-0.762, 4.192, -4.462], [-5.74, 1.568, -4.468], [-0.985, 7.197, -4.481], [-2.492, 1.439, -3.657], [-4.984, -2.878, -3.657], [0.0, 5.755, -3.657], [0.0, 2.878, -3.064], [-2.492, -1.439, -3.064], [-4.984, 2.878, -3.064], [-6.72, 0.128, -2.24], [-1.736, 2.75, -2.24], [-6.498, -2.878, -2.24], [-1.736, 0.128, -2.24], [-4.228, -1.567, -2.24], [-1.513, 5.755, -2.24], [-4.228, 4.445, -2.24], [-6.72, 2.75, -2.24], [-4.005, 1.439, -2.24], [-4.984, 0.0, -1.417], [-7.476, -4.316, -1.417], [-2.492, 4.316, -1.417], [-2.492, 1.439, -0.823], [-4.984, 5.755, -0.823], [-7.476, 1.439, -0.823], [-0.757, 1.311, 0.0], [-5.741, -1.311, 0.0], [-0.979, 4.316, 0.0], [-3.249, 5.627, 0.0], [-0.757, 7.322, 0.0], [-3.471, 0.0, 0.0], [-5.741, 1.311, 0.0], [-3.249, 3.006, 0.0], [-5.963, 4.316, 0.0], [0.0, 2.878, 0.823], [-2.492, -1.439, 0.823], [-4.984, 2.878, 0.823], [-4.984, 0.0, 1.417], [-7.476, -4.316, 1.417], [-2.492, 4.316, 1.417], [-4.228, 1.567, 2.24], [-6.72, -0.128, 2.24], [-4.005, -1.439, 2.24], [-6.72, -2.75, 2.24], [-1.736, -0.128, 2.24], [-6.498, 2.878, 2.24], [-1.736, 5.884, 2.24], [-4.228, 4.188, 2.24], [-1.513, 2.878, 2.24], [-2.492, 1.439, 3.064], [-4.984, -2.878, 3.064], [0.0, 5.755, 3.064], [0.0, 2.878, 3.657], [-2.492, -1.439, 3.657], [-4.984, 2.878, 3.657], [-5.752, -1.584, 4.48], [-3.225, 0.133, 4.483], [-5.968, 1.446, 4.487], [-0.755, 7.078, 4.518], [-5.761, 4.437, 4.509], [-0.965, 1.428, 4.538], [-3.23, 2.736, 4.466], [-0.766, 4.443, 4.478], [-3.476, 5.758, 4.464], [-4.975, -0.01, 5.223], [-7.472, -4.322, 5.372], [-2.508, 4.318, 5.274], [-2.462, 1.425, 5.915], [-4.991, -2.89, 5.918], [-0.011, 5.762, 5.899], [-4.019, 4.261, 6.628], [-4.209, -1.292, 6.643], [-6.517, -0.006, 6.688], [-4.219, 1.351, 6.69], [-1.714, 5.637, 6.723], [-1.697, 2.968, 6.779], [-6.722, -3.011, 6.836], [-6.738, 2.988, 6.834], [-1.52, -0.026, 6.88], [-4.967, 2.901, 7.59], [-7.436, -1.404, 7.649], [-2.549, 7.14, 7.692], [-4.978, 0.005, 7.935], [-2.438, 4.316, 8.072], [-0.008, -0.04, 8.246], [-3.346, 5.762, 8.728], [-5.868, -1.349, 8.956], [-5.647, 1.456, 8.988], [-3.479, 2.974, 8.959], [-0.787, 4.151, 9.038], [-3.35, -0.121, 8.967], [-5.726, 4.202, 9.057], [-0.811, 1.521, 9.187], [-0.994, 7.119, 9.236], [-4.924, -2.816, 9.756], [-2.621, 1.438, 9.573], [-7.307, 1.375, 9.845], [-0.245, 2.746, 10.644], [-4.855, 3.066, 10.556], [-1.891, 7.163, 10.976], [-3.703, -1.909, 10.972], [-4.922, -0.158, 11.038], [-6.569, 2.603, 11.19], [-3.704, 1.646, 11.103], [-7.032, 0.096, 11.248], [-6.246, -2.552, 11.231], [-1.441, 0.095, 11.78], [-1.375, 2.761, 12.109], [-4.553, 4.256, 11.932], [-1.657, 5.929, 12.337], [-6.799, 4.308, 12.526], [-4.169, -0.37, 13.05], [-3.734, 5.993, 13.099], [-2.73, 1.386, 13.141], [-0.541, 4.387, 13.295], [-5.017, -0.253, 14.854], [-4.952, 4.007, 15.01], [-6.34, -2.435, 14.973], [-6.309, 1.94, 15.007], [-2.527, 4.047, 15.52], [-1.254, 1.937, 15.602], [-1.34, 6.187, 15.633], [-2.415, -0.268, 15.705], [-4.072, 6.224, 16.834], [-4.045, 1.854, 16.822], [-7.2, 4.044, 16.768], [-7.149, -0.24, 16.861], [-2.518, 4.055, 18.172], [-2.529, -0.267, 18.186], [-1.256, 6.208, 18.19], [-1.243, 1.889, 18.145], [-5.034, -0.258, 18.951], [-4.971, 4.036, 18.799], [-6.239, -2.43, 18.842], [-6.258, 1.929, 18.854], [-0.37, 8.423, 20.181], [-0.316, 4.013, 20.182], [-3.466, 6.265, 20.212], [-3.416, 1.834, 20.163], [-6.244, 1.874, 21.543], [-6.229, -2.422, 21.653], [-5.004, 4.038, 21.444], [-5.036, -0.266, 21.745], [-1.234, 1.82, 22.264], [-1.255, 6.217, 22.086], [-2.578, -0.322, 22.296], [-2.525, 4.045, 21.937], [-3.803, 5.893, 23.686], [-3.804, 2.054, 23.524], [-7.148, 3.958, 23.455], [-7.57, -0.206, 23.584]]}}], "notes_on_the_results": {"notes": ["in cell 1 one or more of the contact's atoms have at least four O neighbours, as in their oxide, which the mixed layer's thickness can miss; the barrier is that of this reacted interface", "in cell 1 the two interfaces together hold much more O than the semiconductor's formula gives, as the search could add and remove atoms; a real contact with less O to draw on could have another barrier", "at electron barriers under 0.27 eV the Fermi level is inside r²SCAN's own conduction band, whose electrons may hold the barrier up", "in its cell the two crystals have mixed, so the interface isn't abrupt: the barrier there is that of the mixed layer found, and not of the contact's own crystal and face, and the interface energy includes the heat of that reaction, as far as this thin cell and short search let it go", "the search could add or remove atoms at the chemical potentials given, as if from a reservoir, and the interface energy includes what that gained; had the two crystals been their only source, with pure elements left over, the same cells would give −1.33 J/m², or less if those elements reacted in turn"]}, "run_times": ["structure search with the learned potential PET-MAD (215 atoms): 1,493 s on 16 vCPUs (AMD EPYC).", "r²SCAN relaxation in our DFT code (215 atoms): 317 s on 16 vCPUs (AMD EPYC).", "r²SCAN single point in our DFT code (215 atoms): 601 s on 60 vCPUs (AMD EPYC)."]}